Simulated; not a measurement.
{"formula": "BiInS3", "space_group": "Ama2", "property": "spin–orbit splittings at the band edges", "method": {"name": "r²SCAN with spin–orbit coupling", "program": "dft", "known_error": "In our tests on 11 semiconductors with no atom heavier than tellurium, r²SCAN's split-off energies were typically 5% under the measured ones (in Carrier and Wei, arXiv:cond-mat/0403409), while its gaps are usually too narrow, and its spin splittings have had only one test against measurement (Sakano et al., arXiv:1205.3005)."}, "notes": ["The bands, and so the gap, were made self-consistent with spin–orbit coupling, with no atom moved.", "Coordinates of k are in the reciprocal axes of the conventional cell."], "caution": "The crystal's structure or ground state is in some doubt; see the notes after the results.", "structure": {"cell": {"a": 3.812, "b": 19.267, "c": 6.848}, "sites": [["Bi", "4b", 0.25, 0.1553, 0], ["In", "4b", 0.25, 0.3554, 0.0147], ["S", "4b", 0.25, 0.0829, 0.3372], ["S", "4b", 0.25, 0.2345, 0.6322], ["S", "4b", 0.25, 0.4224, 0.3378]], "relaxed_in": "r²SCAN+rVV10", "starting_structure": "a calculated one from the Alexandria database"}, "values": {"r²SCAN_gap_without_the_coupling_eV": 1.52, "r²SCAN_gap_with_the_coupling_eV": 1.44, "valence_top_at": "near k = (0.16, 0.02, 0.01)", "conduction_bottom_at": "near k = (0.01, 0.99, 0)", "valence_spin_splitting_meV": 17, "conduction_spin_splitting_meV": 7, "conduction_spin_splitting_coefficient_α_eV_Å": 0.32}, "measured": ["Measured on InBiS3 (Pnma): band gap 1.3 eV (film, 500 nm, optical absorption)."], "ground_state": {"method": "r²SCAN+rVV10", "program": "dft", "energy_above_hull_meV_per_atom": 69, "magnetic_order": "none"}, "notes_on_the_results": {"notes": ["Without the coupling, neither edge is a threefold level that lies clear of the other bands, so no split-off energy is given.", "Spins at the valence edge: the band's two branches lie 17 meV apart. The edge is a valley away from the k-points at which time reversal makes them meet, so it has no linear coefficient. Of such points the band comes nearest to the edge at the zone-boundary point k = (0, 1, 0), 147 meV lower, near which its branches part by 2αk, with α of 0.27 eV Å along [0 1 0], 0.06 along [1 0 0], and next to nothing at right angles to both.", "Spins at the conduction edge: the band's two branches lie 7.3 meV apart. The edge lies 0.012 Å⁻¹ from the zone-boundary point k = (0, 1, 0), where time reversal makes them meet, and 1.1 meV lower than the band there. Near that point they part by 2αk, with a linear coefficient α of 0.32 eV Å along [1 0 0] and next to nothing across it. The spins keep mostly to one axis, along [0 1 0]. Their component along it makes up 99% of their squared length, with each direction of k weighted by its splitting squared. Rashba's pattern makes up 59% of the spins' squared length, with the same weights.", "The remaining notes are on the crystal's structure and ground state.", "The crystal lies 69 meV per atom above another structure of this formula, one built by analogy with a form of InSbS₃, in space group Pnma.", "Spin–orbit coupling narrows the gap in r²SCAN+rVV10 little, if at all. In our tests on such compounds of Pb, Bi or Po, that gap was typically 20 to 30% narrower than HSE06's, which may itself be too wide."]}, "run_times": {"this_property": ["r²SCAN single point, 2 runs (10 atoms): 8 s (36 k-points) and 15 s (144 k-points) on 4 vCPUs (AMD EPYC).", "r²SCAN single point with band energies, 2 runs (10 atoms, 36 k-points): 8 s (bands at 10 k-points) and 21 s (bands at 66 k-points) on 4 vCPUs (AMD EPYC).", "r²SCAN+SOC single point with band energies (10 atoms, 36 k-points, with a search for the band edges over many further k-points): 29 s on 16 vCPUs (AMD EPYC).", "Together these used 11 vCPU-minutes."]}}